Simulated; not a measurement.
{"material": "In₀.₁₈₇₅Al₀.₄₃₇₅Ga₀.₃₇₅N/GaN on GaN(0001)", "family": "junctions of wurtzite nitrides and oxides", "design": {"substrate": "GaN", "face": "0001", "first": "In0.1875Al0.4375Ga0.375N", "second": "GaN"}, "junction": "In₀.₁₈₇₅Al₀.₄₃₇₅Ga₀.₃₇₅N/GaN on GaN(0001)", "substrate": "GaN", "face": "0001", "method": "VASP. Each layer is strained to the substrate's lattice and relaxed in r²SCAN+rVV10. Its band edges are HSE06's, plus the shift that spin–orbit coupling gives the valence edge in r²SCAN. A superlattice of the two, relaxed in r²SCAN, lines them up. An alloy's conduction edge is the centre of its lowest unfolded valley.", "check_against_measurements": {"summary": "Against ten measured wurtzite junctions, all with GaN or ZnO as one side, changes in the barrier for holes were worse than predicting none. That comes from ScAlN on GaN, which missed a second-hand value (Jin et al., 2020, as quoted by Lonergan et al., 2026) by 0.79 eV. Our DFT code gives the same barrier within 0.01, and the cause is unchecked. Scandium was left out of these rules after that was seen. The other nine missed by 0.07 on average, where their measured barriers average only 0.11 and none is over 0.25, so they miss the bar too. Of four barriers for electrons, two came out at about half the measured value, and one at over twice it. Larger barriers are unchecked, and the gaps weren't scored.", "properties": {"barrier for electrons": {"bar": "missed, with only four measured junctions against the six needed, which were 0.18 eV off on barriers that average 0.33", "least_change_taken_as_resolved": "0.35 eV"}, "barrier for holes": {"bar": "missed, with an error in a change of 0.25 eV, or 0.09 without one junction with scandium, where predicting no change has 0.17 and the bar is half of that", "least_change_taken_as_resolved": "0.35 eV"}}, "failed": {"barrier for holes, counting one junction with scandium, which was then left out of the family": "an error in a change of 0.25 eV, against a bar of 0.09 and 0.17 for predicting no change"}}, "limits": "The atoms are at rest and the interfaces abrupt. Each layer is taken as coherent and uniform, whether or not it could be grown so. This method's gaps are mostly too small, by up to about 0.3 eV in cubic III–V compounds, 0.5 in cubic II–VI ones and 0.9 in ZnO, so it can close a narrow gap that is really open. On this polar face the layers' polarisation gives them fields. The barriers are the steps at the interfaces, without those. An alloy's small cell can split its top valence bands without any strain, which lifts its valence edge. The small cell also mixes the valleys, so the conduction edge can lie 0.3 eV above the cell's lowest level, and is then uncertain by about 0.1. The line-up is the mean over two cuts of the alloy's cell, of which the first is shown.", "definition": "A barrier is the step in energy that a carrier meets in passing from the first layer into the second, as the mean of the superlattice's two interfaces. For electrons it is the second layer's conduction edge less the first's, and for holes the first layer's valence edge less the second's.", "barriers_eV": {"HSE06": {"electrons": 0.012, "holes": -0.061}, "HSE06 with spin–orbit coupling": {"electrons": 0.012, "holes": -0.061}}, "alignment_as_calculated": "of type II, with electrons in the first layer and holes in the second, whose edges lie 3.21 eV apart, though its smaller barrier is near enough to zero for the method's error to change the type", "fields_along_0001_in_the_superlattices_layers_MV_per_cm": [0.6, 0.2], "first_layer": {"material": "In0.1875Al0.4375Ga0.375N", "cell": "one special quasirandom structure of 32 atoms", "unstrained_a_by_Vegards_law_A": 3.214, "mean_strain_in_plane_percent": -1.0, "strain_along_growth_axis_percent": 0.75, "mean_tensile_stress_in_plane_GPa": -4.2, "mean_bond_lengths_A": {"Al–N": 1.901, "Ga–N": 1.951, "In–N": 2.093}, "band_gap_eV": {"HSE06": 3.274, "HSE06 with spin–orbit coupling": 3.272}, "HSE06_valleys_above_conduction_edge_eV": {"Γ": [0.0], "U": [1.98, 1.99, 1.99], "K": [2.6], "M": [2.89, 2.91, 2.94]}, "r2SCAN_splitting_of_top_two_valence_bands_by_strain_and_the_cells_low_symmetry_eV": 0.031, "structure_before_relaxing": {"cell_A": [[6.364, 0.0, 0.0], [-3.182, 5.511, 0.0], [0.0, 0.0, 10.44]], "symbols": ["Al", "N", "Ga", "N", "In", "N", "Al", "N", "Al", "N", "Ga", "N", "Al", "N", "Ga", "N", "Al", "N", "In", "N", "Ga", "N", "Al", "N", "In", "N", "Ga", "N", "Al", "N", "Ga", "N"], "positions_A": [[0.0, 1.837, 1.305], [0.0, 1.837, 3.263], [1.591, 0.919, 3.915], [1.591, 0.919, 0.653], [0.0, 1.837, 6.525], [0.0, 1.837, 8.483], [1.591, 0.919, 9.135], [1.591, 0.919, 5.873], [-1.591, 4.593, 1.305], [-1.591, 4.593, 3.263], [0.0, 3.674, 3.915], [0.0, 3.674, 0.653], [-1.591, 4.593, 6.525], [-1.591, 4.593, 8.483], [0.0, 3.674, 9.135], [0.0, 3.674, 5.873], [3.182, 1.837, 1.305], [3.182, 1.837, 3.263], [4.773, 0.919, 3.915], [4.773, 0.919, 0.653], [3.182, 1.837, 6.525], [3.182, 1.837, 8.483], [4.773, 0.919, 9.135], [4.773, 0.919, 5.873], [1.591, 4.593, 1.305], [1.591, 4.593, 3.263], [3.182, 3.674, 3.915], [3.182, 3.674, 0.653], [1.591, 4.593, 6.525], [1.591, 4.593, 8.483], [3.182, 3.674, 9.135], [3.182, 3.674, 5.873]]}, "structure_after_relaxing": {"cell_A": [[6.364, 0.0, 0.0], [-3.182, 5.511, 0.0], [0.0, 0.0, 10.456]], "symbols": ["Al", "N", "Ga", "N", "In", "N", "Al", "N", "Al", "N", "Ga", "N", "Al", "N", "Ga", "N", "Al", "N", "In", "N", "Ga", "N", "Al", "N", "In", "N", "Ga", "N", "Al", "N", "Ga", "N"], "positions_A": [[-0.003, 1.845, 1.222], [0.09, 1.903, 3.134], [1.604, 0.925, 3.831], [1.598, 0.898, 0.66], [0.05, 1.834, 6.611], [0.011, 1.787, 8.721], [1.598, 0.896, 9.207], [1.695, 0.822, 5.791], [-1.597, 4.582, 1.279], [-1.602, 4.584, 3.197], [-0.017, 3.678, 3.922], [-0.136, 3.621, 0.634], [-1.577, 4.603, 6.52], [-1.59, 4.653, 8.434], [-0.03, 3.689, 9.162], [-0.004, 3.802, 5.89], [3.179, 1.852, 1.23], [3.091, 1.917, 3.119], [4.76, 0.966, 3.945], [4.76, 1.05, 0.602], [3.159, 1.822, 6.594], [3.157, 1.788, 8.559], [4.755, 0.921, 9.167], [4.686, 0.833, 6.043], [1.602, 4.575, 1.29], [1.601, 4.491, 3.381], [3.197, 3.661, 3.957], [3.32, 3.61, 0.592], [1.579, 4.579, 6.574], [1.582, 4.621, 8.504], [3.203, 3.675, 9.112], [3.189, 3.7, 5.959]]}}, "second_layer": {"material": "GaN", "cell": "four atoms", "unstrained_a_by_Vegards_law_A": 3.182, "mean_strain_in_plane_percent": 0.0, "strain_along_growth_axis_percent": -0.0, "mean_tensile_stress_in_plane_GPa": 0.0, "mean_bond_lengths_A": {"Ga–N": 1.947}, "band_gap_eV": {"HSE06": 3.224, "HSE06 with spin–orbit coupling": 3.223}, "HSE06_valleys_above_conduction_edge_eV": {"Γ": [-0.0], "U": [2.18, 2.18, 2.18], "K": [3.11], "M": [3.15, 3.15, 3.15]}, "r2SCAN_splitting_of_top_two_valence_bands_eV": 0.004, "structure_before_relaxing": {"cell_A": [[3.182, 0.0, 0.0], [-1.591, 2.756, 0.0], [0.0, 0.0, 5.181]], "symbols": ["Ga", "N", "Ga", "N"], "positions_A": [[0.0, 1.837, 1.295], [0.0, 1.837, 3.238], [1.591, 0.919, 3.886], [1.591, 0.919, 0.648]]}, "structure_after_relaxing": {"cell_A": [[3.182, 0.0, 0.0], [-1.591, 2.756, 0.0], [0.0, 0.0, 5.181]], "symbols": ["Ga", "N", "Ga", "N"], "positions_A": [[0.0, 1.837, 1.291], [0.0, 1.837, 3.243], [1.591, 0.919, 3.881], [1.591, 0.919, 0.652]]}}, "superlattice_before_relaxing": {"cell_A": [[6.364, 0.0, 0.0], [-3.182, 5.511, 0.0], [0.0, 0.0, 31.227]], "symbols": ["Al", "N", "Ga", "N", "In", "N", "Al", "N", "Al", "N", "Ga", "N", "Al", "N", "Ga", "N", "Al", "N", "In", "N", "Ga", "N", "Al", "N", "In", "N", "Ga", "N", "Al", "N", "Ga", "N", "Al", "N", "Ga", "N", "Al", "N", "Ga", "N", "Al", "N", "In", "N", "In", "N", "Ga", "N", "Ga", "N", "Ga", "N", "Ga", "N", "Ga", "N", "Ga", "N", "Ga", "N", "Ga", "N", "Ga", "N", "Ga", "N", "Ga", "N", "Ga", "N", "Ga", "N", "Ga", "N", "Ga", "N", "Ga", "N", "Ga", "N", "Ga", "N", "Ga", "N", "Ga", "N", "Ga", "N", "Ga", "N", "Ga", "N", "Ga", "N", "Ga", "N"], "positions_A": [[-0.003, 1.845, 1.222], [0.09, 1.903, 3.134], [1.604, 0.925, 3.831], [1.598, 0.898, 0.66], [0.05, 1.834, 6.611], [0.011, 1.787, 8.721], [1.598, 0.896, 9.207], [1.695, 0.822, 5.791], [-1.597, 4.582, 1.279], [-1.602, 4.584, 3.197], [-0.017, 3.678, 3.922], [-0.136, 3.621, 0.634], [-1.577, 4.603, 6.52], [-1.59, 4.653, 8.434], [-0.03, 3.689, 9.162], [-0.004, 3.802, 5.89], [3.179, 1.852, 1.23], [3.091, 1.917, 3.119], [4.76, 0.966, 3.945], [4.76, 1.05, 0.602], [3.159, 1.822, 6.594], [3.157, 1.788, 8.559], [4.755, 0.921, 9.167], [4.686, 0.833, 6.043], [1.602, 4.575, 1.29], [1.601, 4.491, 3.381], [3.197, 3.661, 3.957], [3.32, 3.61, 0.592], [1.579, 4.579, 6.574], [1.582, 4.621, 8.504], [3.203, 3.675, 9.112], [3.189, 3.7, 5.959], [-0.003, 1.845, 11.678], [0.09, 1.903, 13.59], [1.604, 0.925, 14.287], [1.598, 0.898, 11.116], [-1.597, 4.582, 11.735], [-1.602, 4.584, 13.654], [-0.017, 3.678, 14.378], [-0.136, 3.621, 11.09], [3.179, 1.852, 11.686], [3.091, 1.917, 13.575], [4.76, 0.966, 14.401], [4.76, 1.05, 11.058], [1.602, 4.575, 11.746], [1.601, 4.491, 13.837], [3.197, 3.661, 14.413], [3.32, 3.61, 11.048], [0.0, 1.837, 16.975], [-0.0, 1.837, 18.927], [1.591, 0.919, 19.565], [1.591, 0.919, 16.336], [0.0, 1.837, 22.156], [-0.0, 1.837, 24.108], [1.591, 0.919, 24.746], [1.591, 0.919, 21.517], [0.0, 1.837, 27.337], [-0.0, 1.837, 29.289], [1.591, 0.919, 29.927], [1.591, 0.919, 26.698], [-1.591, 4.593, 16.975], [-1.591, 4.593, 18.927], [-0.0, 3.674, 19.565], [0.0, 3.674, 16.336], [-1.591, 4.593, 22.156], [-1.591, 4.593, 24.108], [-0.0, 3.674, 24.746], [0.0, 3.674, 21.517], [-1.591, 4.593, 27.337], [-1.591, 4.593, 29.289], [-0.0, 3.674, 29.927], [0.0, 3.674, 26.698], [3.182, 1.837, 16.975], [3.182, 1.837, 18.927], [4.773, 0.919, 19.565], [4.773, 0.919, 16.336], [3.182, 1.837, 22.156], [3.182, 1.837, 24.108], [4.773, 0.919, 24.746], [4.773, 0.919, 21.517], [3.182, 1.837, 27.337], [3.182, 1.837, 29.289], [4.773, 0.919, 29.927], [4.773, 0.919, 26.698], [1.591, 4.593, 16.975], [1.591, 4.593, 18.927], [3.182, 3.674, 19.565], [3.182, 3.674, 16.336], [1.591, 4.593, 22.156], [1.591, 4.593, 24.108], [3.182, 3.674, 24.746], [3.182, 3.674, 21.517], [1.591, 4.593, 27.337], [1.591, 4.593, 29.289], [3.182, 3.674, 29.927], [3.182, 3.674, 26.698]]}, "superlattice_after_relaxing": {"cell_A": [[6.364, 0.0, 0.0], [-3.182, 5.511, 0.0], [0.0, 0.0, 31.227]], "symbols": ["Al", "N", "Ga", "N", "In", "N", "Al", "N", "Al", "N", "Ga", "N", "Al", "N", "Ga", "N", "Al", "N", "In", "N", "Ga", "N", "Al", "N", "In", "N", "Ga", "N", "Al", "N", "Ga", "N", "Al", "N", "Ga", "N", "Al", "N", "Ga", "N", "Al", "N", "In", "N", "In", "N", "Ga", "N", "Ga", "N", "Ga", "N", "Ga", "N", "Ga", "N", "Ga", "N", "Ga", "N", "Ga", "N", "Ga", "N", "Ga", "N", "Ga", "N", "Ga", "N", "Ga", "N", "Ga", "N", "Ga", "N", "Ga", "N", "Ga", "N", "Ga", "N", "Ga", "N", "Ga", "N", "Ga", "N", "Ga", "N", "Ga", "N", "Ga", "N", "Ga", "N"], "positions_A": [[0.013, 1.866, 1.263], [0.098, 1.916, 3.16], [1.613, 0.931, 3.837], [1.598, 0.924, 0.693], [0.054, 1.841, 6.605], [0.008, 1.789, 8.712], [1.596, 0.897, 9.194], [1.698, 0.825, 5.793], [-1.586, 4.588, 1.269], [-1.591, 4.593, 3.191], [-0.009, 3.693, 3.929], [-0.124, 3.617, 0.618], [-1.576, 4.608, 6.519], [-1.594, 4.653, 8.428], [-0.032, 3.691, 9.152], [-0.001, 3.811, 5.893], [3.186, 1.87, 1.249], [3.098, 1.926, 3.131], [4.765, 0.971, 3.948], [4.783, 1.078, 0.652], [3.161, 1.828, 6.589], [3.154, 1.791, 8.55], [4.751, 0.922, 9.155], [4.69, 0.839, 6.044], [1.604, 4.587, 1.282], [1.607, 4.5, 3.377], [3.204, 3.674, 3.954], [3.325, 3.618, 0.605], [1.583, 4.585, 6.572], [1.582, 4.622, 8.498], [3.2, 3.676, 9.109], [3.192, 3.707, 5.955], [-0.009, 1.841, 11.648], [0.082, 1.891, 13.546], [1.579, 0.928, 14.287], [1.593, 0.894, 11.096], [-1.601, 4.585, 11.723], [-1.604, 4.587, 13.643], [-0.027, 3.648, 14.35], [-0.143, 3.621, 11.076], [3.17, 1.844, 11.672], [3.079, 1.895, 13.56], [4.765, 0.97, 14.387], [4.751, 1.049, 11.04], [1.59, 4.579, 11.736], [1.582, 4.492, 13.829], [3.188, 3.65, 14.361], [3.312, 3.609, 11.046], [0.015, 1.827, 17.009], [0.009, 1.828, 18.952], [1.588, 0.902, 19.591], [1.584, 0.909, 16.279], [-0.005, 1.831, 22.159], [-0.001, 1.837, 24.109], [1.593, 0.92, 24.738], [1.59, 0.909, 21.536], [0.008, 1.839, 27.329], [0.014, 1.841, 29.275], [1.597, 0.925, 29.941], [1.595, 0.926, 26.684], [-1.597, 4.584, 16.961], [-1.595, 4.585, 18.921], [-0.005, 3.665, 19.577], [-0.02, 3.646, 16.318], [-1.592, 4.584, 22.169], [-1.59, 4.59, 24.117], [0.005, 3.674, 24.749], [-0.003, 3.669, 21.526], [-1.586, 4.604, 27.321], [-1.583, 4.615, 29.262], [-0.016, 3.676, 29.911], [0.008, 3.68, 26.701], [3.154, 1.826, 17.009], [3.166, 1.827, 18.952], [4.77, 0.902, 19.556], [4.767, 0.91, 16.493], [3.185, 1.831, 22.159], [3.186, 1.837, 24.109], [4.775, 0.917, 24.749], [4.772, 0.91, 21.514], [3.183, 1.839, 27.329], [3.181, 1.84, 29.275], [4.781, 0.953, 29.927], [4.777, 0.921, 26.7], [1.583, 4.553, 16.976], [1.587, 4.568, 18.932], [3.18, 3.665, 19.576], [3.187, 3.646, 16.323], [1.59, 4.588, 22.159], [1.593, 4.592, 24.109], [3.181, 3.674, 24.75], [3.183, 3.669, 21.525], [1.594, 4.6, 27.352], [1.596, 4.606, 29.318], [3.211, 3.677, 29.903], [3.182, 3.68, 26.702]]}, "run_times": ["r²SCAN+rVV10 relaxation of a strained layer in VASP, 2 runs (4 to 32 atoms): 84 to 1,269 s each on 16 vCPUs (AMD EPYC, Intel Xeon).", "r²SCAN and HSE06 levels of a strained layer in VASP, 2 runs (4 to 32 atoms): 319 to 2,115 s each on 16 vCPUs (AMD EPYC).", "r²SCAN levels of a strained layer, without and with spin–orbit coupling, in VASP, 2 runs (4 to 32 atoms): 88 to 881 s each on 16 vCPUs (AMD EPYC, Intel Xeon).", "r²SCAN relaxation of the superlattice in VASP, 2 runs (96 atoms): 1,371 to 1,747 s each on 60 vCPUs (Intel Xeon)."]}